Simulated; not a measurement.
{"title": "AsH₃(g) → AsH₂* + H*, at the two atoms of one dimer (bare Ge and bare Ge) on Ge(001)-2×1", "sort": "dissociative adsorption", "process": "epitaxy on Ge from the vapour, or its doping, pretreatment or contamination", "equation": "AsH₃(g) → AsH₂* + H*", "surface": "Ge(001)-2×1: rows of dimers, eight to a cell. It is clean. The site is the two atoms of one dimer (Ge and Ge), which are bare. In the equation, * marks a group on the surface.", "molecules": ["arsine"], "series": [{"series": "dissociative adsorption, as the crystal changes (reaction: AsH₃(g) → AsH₂* + H*; face: (001)-2×1; cover of the other sites: none; site: the two atoms of one dimer)", "what_changes": "the crystal", "here": "Ge, at the two atoms of one dimer (bare Ge and bare Ge)"}, {"series": "dissociative adsorption, as the reaction changes (crystal: Ge; face: (001)-2×1; cover of the other sites: none; at the two atoms of one dimer (bare Ge and bare Ge))", "what_changes": "the reaction", "here": "AsH₃(g) → AsH₂* + H*"}, {"series": "dissociative adsorption, as the crystal changes (reaction: AsH₃(g) → AsH₂* + H*; face: (001)-2×1; cover of the other sites: none; strain: that of growth on Ge; at the two atoms of one dimer (bare Ge and bare Ge))", "what_changes": "the crystal", "here": "Ge"}, {"series": "dissociative adsorption, as the face changes (reaction: AsH₃(g) → AsH₂* + H*; crystal: Ge; cover of the other sites: none)", "what_changes": "the face", "here": "(001)-2×1, at the two atoms of one dimer (bare Ge and bare Ge)"}, {"series": "dissociative adsorption, as the cover of the other sites changes (reaction: AsH₃(g) → AsH₂* + H*; crystal: Ge; face: (001)-2×1; at the two atoms of one dimer (bare Ge and bare Ge))", "what_changes": "the cover of the other sites", "here": "none"}, {"series": "dissociative adsorption, as the site changes (reaction: AsH₃(g) → AsH₂* + H*; crystal: Ge; face: (001)-2×1; cover of the other sites: none)", "what_changes": "the site", "here": "at the two atoms of one dimer (bare Ge and bare Ge)"}, {"series": "dissociative adsorption, as the site's atoms change (reaction: AsH₃(g) → AsH₂* + H*; crystal: Ge; face: (001)-2×1; cover of the other sites: none; site: the two atoms of one dimer)", "what_changes": "the site's atoms", "here": "at the two atoms of one dimer (bare Ge and bare Ge)"}, {"series": "dissociative adsorption, as the strain changes (reaction: AsH₃(g) → AsH₂* + H*; crystal: Ge; face: (001)-2×1; cover of the other sites: none; at the two atoms of one dimer (bare Ge and bare Ge))", "what_changes": "the strain", "here": "none"}, {"series": "dissociative adsorption, as the top layers change (reaction: AsH₃(g) → AsH₂* + H*; crystal: Ge; face: (001)-2×1; cover of the other sites: none; site: the two atoms of one dimer)", "what_changes": "the top layers", "here": "the crystal's own, at the two atoms of one dimer (bare Ge and bare Ge)"}], "method": {"slab": "The slab has 7 atomic layers, and was built at the bulk's r²SCAN+rVV10 lattice constants. Its lowest two layers are held, as is the underside's ending of H. The top's reconstruction and cover were chosen, and weren't tested against others. For this record DFT relaxed all but the 64 held atoms of the slab's 144 (Ge₁₁₂H₃₂), in a periodic cell of 16.00 by 16.00 Å at 90° (2.56 nm²) that is 25 Å high.", "dft": "Plane-wave PAW DFT in our DFT code, with a cutoff of 510 eV (around which the plane waves fade out), the single k-point (0.25, 0.25), Gaussian smearing of 0.02 eV and a dipole correction. Each gas is one molecule in a box, at the same cutoff. Structures were converged on r²SCAN+rVV10's own forces, to 0.03 eV/Å unless a doubt says otherwise, by our optimiser, in which a learned potential only chooses the next point. Each energy is then a single point with a search for lower electronic states, magnetic ones included. The values in HSE06-D3(BJ), rev-vdW-DF2 and RPBE are such single points on r²SCAN+rVV10's structures, and not those methods' own minima or saddles. RPBE has no dispersion term, so can put a state that dispersion binds, as it does a large adsorbed molecule, far too high.", "search": "Paths were searched with the potential PET-MAD (PET-MAD-S 1.6, learned from r²SCAN without spin), with D3(BJ) added. From 2 choices of reacting atoms it relaxed 214 poses with the bonds half made, tried to climb from 24 of them to saddles, and drove the bonds from 20 other starts, and found 42 paths, repeats included. Some of those tries were on this slab with its other bare atoms of group IV capped by H, since the potential can let them catch the fragments. A saddle from there was only a first guess on the bare slab. 2 of the lowest paths were then tried in DFT. The record gives one that runs downhill from the gas if there is one, and otherwise the lowest, preferring those without side reactions. Each saddle has a negative curvature in DFT, and was followed down on both sides. A lower path, or another reaction altogether, may exist. Any barrier between the gas and the path's start wasn't searched for in DFT.", "zero_point_terms": "They are harmonic, from the vibrations of 10 atoms at and around the reacting bonds, with all the others held. Each is for r²SCAN+rVV10's own states, and needn't suit a method whose value is between others.", "warnings": "The optimiser's points go through the program's interface for dynamics, which can warn of a trajectory's energy whenever the search jumps to an unrelated structure. A real change of electronic state at a given structure shows against its single point, and is then listed as a doubt."}, "known_errors": ["This sort of step missed our check against measurements. Against 3 measured activation energies of hydrides' and HCl's sticking on Si(001) and Ge(001), with zero-point terms added and the lowest of our mechanisms for each, r²SCAN+rVV10 was off by 0.33 eV on average (98% of their mean size), and too low in each. On the same structures the error was 0.26 eV (77%) in HSE06-D3(BJ), 0.21 eV (62%) in rev-vdW-DF2, 0.19 eV (57%) in RPBE. An apparent activation energy of sticking is only a rough measure of the saddle's energy from the gas.", "In 94 random steps of this kind, a second search with two to four times the tries found a path more than 0.1 eV lower, or one with no barrier, in 6, where barriers averaged 1.0 eV. Six slower ones hadn't ended, and neither search can find a mechanism that wasn't among its routes.", "On our structures, mostly of non-metals, VASP's single points repeated 133 of r²SCAN+rVV10's barriers to 0.008 eV on average (1% of their mean size), and 159 reaction energies to 0.012 eV (1%). A finer k-mesh moved such values by under 0.01 eV on average (under 1%), and by 0.17 eV at most.", "Energies are electronic ones, extrapolated to no smearing, with no zero-point, thermal or entropy terms and no spin–orbit coupling. They hold for this slab and coverage, and the slab's size wasn't varied for this case."], "reacting_bonds": {"site_and_mechanism": "AsH₂ goes to a surface Ge atom and H to the other", "bonds_to_form": ["As145–Ge11", "H146–Ge12"], "bonds_to_break": ["As145–H146"]}, "outcome": "One saddle was found on the path.", "values": [{"quantity": "barrier", "definition": "The energy of the saddle less that of the path's start.", "eV": {"r²SCAN+rVV10": 0.7, "HSE06-D3(BJ)": 0.8, "rev-vdW-DF2": 0.72, "RPBE": 0.72}, "agreement": "The slab's 3 methods with dispersion span 0.10 eV, or 14% of r²SCAN+rVV10's value.", "zero_point_term_to_add_eV": {"r²SCAN+rVV10": -0.09}}, {"quantity": "saddle's energy from the gas", "definition": "The energy of the saddle less that of the reactants apart. It's negative where the saddle lies below the gas's level.", "eV": {"r²SCAN+rVV10": -0.12, "HSE06-D3(BJ)": -0.17, "rev-vdW-DF2": 0.1, "RPBE": 0.51}, "agreement": "The slab's 3 methods with dispersion disagree on the sign, and span 0.27 eV, or 225% of r²SCAN+rVV10's value. RPBE, without dispersion, has the opposite sign to r²SCAN+rVV10.", "zero_point_term_to_add_eV": {"r²SCAN+rVV10": -0.03}}, {"quantity": "reverse barrier", "definition": "The energy of the saddle less that of the path's end.", "eV": {"r²SCAN+rVV10": 1.64, "HSE06-D3(BJ)": 1.67, "rev-vdW-DF2": 1.49, "RPBE": 1.52}, "agreement": "The slab's 3 methods with dispersion span 0.18 eV, or 11% of r²SCAN+rVV10's value.", "zero_point_term_to_add_eV": {"r²SCAN+rVV10": -0.08}}, {"quantity": "adsorption energy", "definition": "The energy of the path's start less that of the reactants apart. It's negative where the gas binds. In that state Ge11–As145 formed already, though none of the step's bonds has parted. Only places near the reacting sites were searched.", "eV": {"r²SCAN+rVV10": -0.82, "HSE06-D3(BJ)": -0.97, "rev-vdW-DF2": -0.62, "RPBE": -0.2}, "agreement": "The slab's 3 methods with dispersion agree on the sign, and span 0.35 eV, or 43% of r²SCAN+rVV10's value. RPBE, without dispersion, has the same sign as r²SCAN+rVV10.", "zero_point_term_to_add_eV": {"r²SCAN+rVV10": 0.06}}, {"quantity": "reaction energy", "definition": "The energy of the path's end less that of the reactants apart. It's negative where the step releases energy. The product is the minimum in which this path ends, and may not be the lowest.", "eV": {"r²SCAN+rVV10": -1.76, "HSE06-D3(BJ)": -1.83, "rev-vdW-DF2": -1.39, "RPBE": -1.01}, "agreement": "The slab's 3 methods with dispersion agree on the sign, and span 0.44 eV, or 25% of r²SCAN+rVV10's value. RPBE, without dispersion, has the same sign as r²SCAN+rVV10.", "zero_point_term_to_add_eV": {"r²SCAN+rVV10": 0.05}}], "rate_constants": {"about": "log₁₀ of rates in s⁻¹ over one saddle at one site, by harmonic transition-state theory. Each takes its method's energies, and r²SCAN+rVV10's quantum vibrations of the atoms that the zero-point terms cover, with those under 50 cm⁻¹ raised to that. The spread is that of the methods with dispersion. It isn't the whole error, since tunnelling, other paths, anharmonic motion and the other atoms' entropy are left out. None is given where a barrier is too low for the theory, or from a molecule that the method binds by under 3kT. They haven't been checked against measurements, and aren't rates of growth or etching.", "tables": [{"of": "From the gas over the saddle. It's for a free site and an ideal gas at 1 Torr, and holds while adsorbed molecules mostly desorb again. None is given where they would mostly fill the site.", "rates": [{"celsius": 300, "log10_per_second": {"r²SCAN+rVV10": 3.1, "HSE06-D3(BJ)": 3.6, "rev-vdW-DF2": 1.2, "RPBE": -2.4}, "spread_in_decades": 2.4}, {"celsius": 400, "log10_per_second": {"r²SCAN+rVV10": 3.0, "HSE06-D3(BJ)": 3.4, "rev-vdW-DF2": 1.4, "RPBE": -1.7}, "spread_in_decades": 2.0}, {"celsius": 500, "log10_per_second": {"r²SCAN+rVV10": 2.9, "HSE06-D3(BJ)": 3.3, "rev-vdW-DF2": 1.5, "RPBE": -1.2}, "spread_in_decades": 1.8}]}, {"of": "From the path's start over the saddle. The molecule can desorb instead, so this doesn't rank gases by how readily they react.", "rates": [{"celsius": 300, "log10_per_second": {"r²SCAN+rVV10": 6.9, "HSE06-D3(BJ)": 6.0, "rev-vdW-DF2": 6.7, "RPBE": null}, "spread_in_decades": 0.9}, {"celsius": 400, "log10_per_second": {"r²SCAN+rVV10": 7.7, "HSE06-D3(BJ)": 7.0, "rev-vdW-DF2": 7.5, "RPBE": null}, "spread_in_decades": 0.7}, {"celsius": 500, "log10_per_second": {"r²SCAN+rVV10": 8.3, "HSE06-D3(BJ)": 7.7, "rev-vdW-DF2": 8.2, "RPBE": null}, "spread_in_decades": 0.6}]}, {"of": "Backwards from the path's end over the saddle.", "rates": [{"celsius": 300, "log10_per_second": {"r²SCAN+rVV10": -0.9, "HSE06-D3(BJ)": -1.1, "rev-vdW-DF2": 0.4, "RPBE": 0.1}, "spread_in_decades": 1.5}, {"celsius": 400, "log10_per_second": {"r²SCAN+rVV10": 1.2, "HSE06-D3(BJ)": 1.0, "rev-vdW-DF2": 2.3, "RPBE": 2.1}, "spread_in_decades": 1.3}, {"celsius": 500, "log10_per_second": {"r²SCAN+rVV10": 2.7, "HSE06-D3(BJ)": 2.6, "rev-vdW-DF2": 3.7, "RPBE": 3.5}, "spread_in_decades": 1.1}]}]}, "states": {"about": "All of these are r²SCAN+rVV10's, unless a key names another method. An atom's number is its place in the cell, and a bonded neighbour is any atom within about 1.3 times the sum of the covalent radii, which at a saddle can be a mere contact. Energies count from the surface before the step, with any arriving gas far away. An imaginary wavenumber is from DFT's curvature along a direction that the optimiser's model gave, so its size is a lower limit. Stiff vibrations are the harmonic ones above 1300 cm⁻¹, of the atoms around the reacting bonds alone. Bader's charges are left out where their basins were doubtful, and on a slab with covalent bonds between like atoms, where their signs can mislead. Löwdin's are on another scale, and are too positive by the electrons that their orbitals miss, as their mean shows. A slab's gap and edges are those of the whole thin slab at its k-points, surface states and underside included, so they aren't the material's own. Those points omit Γ, so they can overstate even the slab's gap, and serve only to compare states. Where a molecule has no bound empty level, its LUMO is a state of its box. The dipole is the whole cell's, and is positive where its positive end is on top.", "in_order": [{"state": "the surface before the step", "is": "a minimum", "bonded_neighbours_Å": {"Ge11": "Ge27 2.44, Ge23 2.44, Ge12 2.53", "Ge12": "Ge24 2.53, Ge28 2.53, Ge11 2.53"}, "loewdin_charges_e": {"Ge11": 0.2, "Ge12": -0.09, "mean of all atoms": 0.03}, "gap_eV": {"r²SCAN+rVV10": 0.72, "HSE06-D3(BJ)": 1.07}, "band_edges_from_the_vacuum_eV": {"r²SCAN+rVV10": {"highest_filled": -5.14, "lowest_empty": -4.41}, "HSE06-D3(BJ)": {"highest_filled": -5.23, "lowest_empty": -4.15}}, "dipole_e_Å": -0.1}, {"state": "the arriving gas", "is": "a molecule of AsH₃", "lengths_Å": {"As145–H146": 1.52}, "stiff_vibrations_per_cm": [2189, 2204, 2204], "bonded_neighbours_Å": {"As145": "H148 1.52, H147 1.52, H146 1.52", "H146": "As145 1.52"}, "loewdin_charges_e": {"As145": 0.09, "H146": 0.03, "mean of all atoms": 0.04}, "homo_lumo_gap_eV": {"r²SCAN+rVV10": 6.79, "HSE06-D3(BJ)": 6.85}}, {"state": "the path's start", "is": "a minimum", "energy_eV": -0.82, "lengths_Å": {"As145–Ge11": 2.53, "H146–Ge12": 4.51, "As145–H146": 1.5}, "stiff_vibrations_per_cm": [2156, 2243, 2262], "bonded_neighbours_Å": {"Ge11": "Ge23 2.47, Ge27 2.47, Ge12 2.59, As145 2.53", "Ge12": "Ge28 2.54, Ge24 2.54, Ge11 2.59", "As145": "H148 1.50, H146 1.50, H147 1.51, Ge11 2.53", "H146": "As145 1.50"}, "loewdin_charges_e": {"Ge11": 0.05, "Ge12": -0.11, "As145": 0.41, "H146": 0.06, "mean of all atoms": 0.03}, "gap_eV": {"r²SCAN+rVV10": 0.73, "HSE06-D3(BJ)": 1.08}, "dipole_e_Å": 0.34}, {"state": "the saddle", "is": "a saddle", "energy_eV": -0.12, "lengths_Å": {"As145–Ge11": 2.48, "H146–Ge12": 2.01, "As145–H146": 1.7}, "angles_deg": {"H146–As145–Ge11": 84, "As145–H146–Ge12": 119}, "imaginary_wavenumber_per_cm": 844, "stiff_vibrations_per_cm": [2109, 2241], "bonded_neighbours_Å": {"Ge11": "Ge23 2.45, Ge27 2.45, Ge12 2.55, As145 2.48", "Ge12": "Ge28 2.49, Ge24 2.49, Ge11 2.55", "As145": "H148 1.50, H147 1.52, H146 1.70, Ge11 2.48", "H146": "As145 1.70"}, "loewdin_charges_e": {"Ge11": 0.03, "Ge12": -0.1, "As145": 0.26, "H146": 0.05, "mean of all atoms": 0.03}, "gap_eV": {"r²SCAN+rVV10": 0.72, "HSE06-D3(BJ)": 1.07}, "dipole_e_Å": 0.23}, {"state": "the path's end", "is": "a minimum", "energy_eV": -1.76, "lengths_Å": {"As145–Ge11": 2.45, "H146–Ge12": 1.54, "As145–H146": 3.93}, "stiff_vibrations_per_cm": [2050, 2135, 2152], "bonded_neighbours_Å": {"Ge11": "As145 2.45, Ge23 2.46, Ge27 2.47, Ge12 2.50", "Ge12": "H146 1.54, Ge28 2.46, Ge24 2.46, Ge11 2.50", "As145": "H148 1.52, H147 1.52, Ge11 2.45", "H146": "Ge12 1.54"}, "loewdin_charges_e": {"Ge11": 0.07, "Ge12": 0.11, "As145": 0.04, "H146": -0.02, "mean of all atoms": 0.03}, "gap_eV": {"r²SCAN+rVV10": 0.74, "HSE06-D3(BJ)": 1.09}, "dipole_e_Å": -0.09}]}, "structures": {"about": "Positions in Å of the reacting groups and the atoms that hold them, with the vacuum along +z. The slab is periodic in its plane, so two bonded atoms may be printed a cell apart. The minima and saddles are r²SCAN+rVV10's.", "the path's start": "Ge11 8.88 8.00 15.07; Ge12 11.37 8.00 15.79; Ge23 8.11 5.87 14.08; Ge24 11.89 6.15 14.14; Ge27 8.11 10.13 14.08; Ge28 11.89 9.86 14.14; As145 7.55 8.02 17.22; H146 7.73 6.93 18.24; H147 6.05 7.95 17.03; H148 7.64 9.22 18.11", "the saddle": "Ge11 8.76 7.99 15.09; Ge12 11.26 8.00 15.55; Ge23 8.09 5.85 14.10; Ge24 11.90 6.08 14.10; Ge27 8.09 10.15 14.12; Ge28 11.91 9.92 14.11; As145 8.78 7.93 17.56; H146 10.46 7.74 17.38; H147 7.75 7.28 18.48; H148 8.70 9.35 18.04", "the path's end": "Ge11 8.65 8.00 15.30; Ge12 11.15 8.00 15.33; Ge23 8.12 5.91 14.11; Ge24 11.90 6.03 14.07; Ge27 8.11 10.09 14.11; Ge28 11.90 9.97 14.07; As145 7.91 7.84 17.62; H146 11.74 8.00 16.75; H147 6.45 7.81 17.19; H148 7.87 9.35 17.77"}, "run_times": ["relaxations with the learned potential PET-MAD and D3(BJ) (144 atoms): 27 s on 8 vCPUs (AMD EPYC).", "r²SCAN+rVV10 relaxation in our DFT code, with the learned potential PET-MAD choosing the steps, 4 runs (144 to 148 atoms): 69 to 207 s each on 16 vCPUs (AMD EPYC, Intel Xeon).", "r²SCAN+rVV10 single point in our DFT code, with a search for lower electronic states, 7 runs (144 to 148 atoms): 153 to 358 s each on 16 vCPUs (AMD EPYC, Intel Xeon).", "search for the step's paths with the learned potential PET-MAD and D3(BJ), 2 runs (148 to 162 atoms): 2,828 to 4,800 s each on 16 vCPUs (AMD EPYC).", "r²SCAN+rVV10 relaxation of a molecule in our DFT code, with the learned potential PET-MAD choosing the steps (4 atoms): 14 s on 8 vCPUs (AMD EPYC).", "r²SCAN+rVV10 single point of a molecule in our DFT code, with a search for lower electronic states (4 atoms): 15 s on 8 vCPUs (AMD EPYC).", "r²SCAN+rVV10 search for saddles and their ends in our DFT code, with the learned potential PET-MAD choosing the steps (148 atoms): 1,792 s on 16 vCPUs (AMD EPYC).", "rev-vdW-DF2 single point of a molecule in our DFT code, with a search for lower electronic states (4 atoms): 11 s on 8 vCPUs (AMD EPYC).", "RPBE single point of a molecule in our DFT code, with a search for lower electronic states (4 atoms): 7 s on 8 vCPUs (AMD EPYC).", "HSE06-D3(BJ) single point of a molecule in our DFT code, with a search for lower electronic states (4 atoms): 12 s on 8 vCPUs (AMD EPYC).", "rev-vdW-DF2 single point in our DFT code, with a search for lower electronic states (144 atoms): 121 s on 16 vCPUs (AMD EPYC).", "RPBE single point in our DFT code, with a search for lower electronic states (144 atoms): 123 s on 16 vCPUs (AMD EPYC).", "HSE06-D3(BJ) single point in our DFT code, with a search for lower electronic states (144 atoms): 33 s on one H200.", "rev-vdW-DF2 single points on 3 structures in our DFT code, with a search for lower electronic states (148 atoms): 731 s on 16 vCPUs (AMD EPYC).", "RPBE single points on 3 structures in our DFT code, with a search for lower electronic states (148 atoms): 656 s on 16 vCPUs (AMD EPYC).", "HSE06-D3(BJ) single points on 3 structures in our DFT code, with a search for lower electronic states (148 atoms): 103 s on one H200.", "r²SCAN+rVV10 force constants by finite differences in our DFT code, 4 runs (144 to 148 atoms): 751 to 3,598 s each on 16 vCPUs (AMD EPYC, Intel Xeon).", "r²SCAN+rVV10 force constants by finite differences in our DFT code (4 atoms): 38 s on 8 vCPUs (AMD EPYC)."]}